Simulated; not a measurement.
{"formula": "Cu3Au", "space_group": "Pm-3m", "property": "relaxed structure and ground state", "method": {"name": "HSEsol", "program": "dft", "in_general": "The crystal is relaxed with density functional theory in a plane-wave PAW code, using HSEsol, a hybrid of PBEsol with a quarter of exact exchange at short range, with spin. DFT starts from a learned potential's guess (PET-MAD or PET-OMat) where that lies near the starting structure, and from the starting structure too where the guess goes far. A few collinear magnetic orders are tried wherever a moment survives, and the relaxation keeps the starting symmetry unless such an order lowers it. All this is at 0 K, for perfectly ordered crystals, without zero-point energy, spin–orbit coupling, a Hubbard U or long-range dispersion forces. Here r²SCAN relaxes each crystal first and searches its magnetic orders. HSEsol then relaxes it again on a coarser k-mesh, and its energy is corrected to the usual mesh by the change that r²SCAN shows between the two. In HSE06, where we tested it, that leaves an error of about 2 meV per atom in an insulator, and up to 20 in a metal. Where both functionals give a crystal no moments and a gap of over 0.15 eV, and r²SCAN shows that the coarser mesh displaces its structure, that is corrected in the same way.", "caveats": ["HSEsol keeps HSE06's screening length, which HSE06's authors chose partly by its agreement with 13 solids' measured band gaps."]}, "notes": ["HSEsol began from r²SCAN's result, and ran on a coarser k-mesh. Its energy is corrected to the usual mesh by the change that r²SCAN shows between the two, which in a metal leaves it uncertain by 5 to 20 meV per atom."], "structure": {"cell": {"a": 3.723}, "sites": [["Cu", "3c", 0, 0.5, 0.5], ["Au", "1a", 0, 0, 0]], "relaxed_in": "HSEsol", "starting_structure": "a measured one from the Crystallography Open Database", "before_relaxation": {"space_group": "Pm-3m", "cell": {"a": 3.74}, "sites": [["Cu", "3c", 0, 0.5, 0.5], ["Au", "1a", 0, 0, 0]]}}, "values": {"volume_Å3_per_atom": 12.9, "density_g_per_cm3": 12.48, "formation_energy_eV_per_atom": -0.07, "band_gap_eV": 0.0, "magnetic_order": "none"}, "measured": ["Measured at an unlisted temperature: a = 3.740 Å (Crystal Structures, page 89, 1973; COD 9013496). The relaxed volume is 1.4% smaller."], "notes_on_the_results": {"notes": ["Relaxed Cu₃Au: space group Pm-3m, 4 atoms in the primitive cell, 12.90 Å³ per atom, 12.48 g/cm³", "Neighbours: Cu has 8 Cu at 2.63 Å and 4 Au at 2.63 Å [cuboctahedron]. Au has 12 Cu at 2.63 Å [cuboctahedron]. The shortest Au–Au distance is 3.72 Å.", "Formation energy: −0.070 eV per atom, from fcc Cu (space group Fm-3m) and fcc Au (space group Fm-3m).", "Magnetism: no moments. No lower state with moments came from a search in r²SCAN.", "r²SCAN had relaxed the crystal to 13.02 Å³ per atom.", "Band gap (HSEsol): none, so it is a metal."]}, "run_times": {"this_calculation": ["r²SCAN single point, 6 runs (4 atoms): from 4 s (686 k-points, light settings) to 7 s (4,394 k-points) on 4 vCPUs (AMD EPYC), summing to 31 s.", "r²SCAN relaxation, 2 runs (4 atoms): 6 s (686 k-points, 5 steps) and 12 s (4,394 k-points, 4 steps) on 4 vCPUs (AMD EPYC).", "HSEsol relaxation (4 atoms, 500 k-points, 4 steps): 2.4 min on 16 vCPUs (Intel Xeon).", "Together these used 42 vCPU-minutes."]}}